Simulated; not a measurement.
{"formula": "Rh2FeAl", "space_group": "P4/mmm", "property": "magnetic ground state among collinear orders", "method": {"name": "r²SCAN", "program": "dft", "known_error": "On metals of V to Ni other than oxides and halides in our tests, it told rightly whether a magnet has a net moment or is an antiferromagnet in 82 of 96, made strong magnets' net moments 14% too large on average, and gave moments to 13 of 22 that have no magnetic order. Its competing phases and elements may have used any of our builds. Put on one zero, their energies agreed within 0.13 meV per atom in nine of ten, but about one magnetic run in fifty ended in another state."}, "notes": ["The moments are spins alone, and a site's is that within a sphere whose radius is about 0.4 of its atom's shortest bond.", "Moments that are too large can reverse the polarisation's sign, as they do in iron.", "r²SCAN puts the magnetic metals Cr, Fe and Co too low in energy beside many of their compounds, so one that has been made can seem unstable, most of all where that element is among its competing phases.", "In our tests r²SCAN made most magnetic metals' net moments too large, a few by over half. A weak moment can be several times too large, and even a large one may not be real."], "caution": "Some of these results are doubtful; see the notes after them.", "values": {"magnetic_order": "ferromagnetic", "kind_of_order_is_decided_in_this_method": true, "net_moment_μB_per_formula_unit": 4.47, "magnetisation_T": 0.98, "site_moments_μB": {"Rh": 0.59, "Fe": 3.43}, "spin_polarisation_at_fermi_level_percent": -43, "list_of_orders": [{"order": "parallel spins", "energy_meV_per_magnetic_atom": 0}, {"order": "spins opposed in none of the Fe–Fe pairs at 2.99 Å and half at 5.96 Å", "energy_meV_per_magnetic_atom": 11.0}, {"order": "spins opposed in none of the Fe–Fe pairs at 2.99 Å and all at 5.96 Å", "energy_meV_per_magnetic_atom": 22}, {"order": "spins opposed in all of the Fe–Fe pairs at 2.99 Å and none at 5.96 Å", "energy_meV_per_magnetic_atom": 98}]}, "structure": {"cell": {"a": 2.987, "c": 5.965}, "sites": [["Rh", "2g", 0, 0, 0.2521], ["Fe", "1c", 0.5, 0.5, 0], ["Al", "1d", 0.5, 0.5, 0.5]], "relaxed_in": "r²SCAN", "starting_structure": "a calculated one from the Open Quantum Materials Database"}, "ground_state": {"method": "r²SCAN", "program": "dft", "energy_above_hull_meV_per_atom": 20}, "notes_on_the_results": {"notes": ["By their coarse meshes of k-points, the list's energies can be several meV off.", "The polarisation is averaged over about 0.1 eV, and is negative since it favours the minority spin.", "The crystal lies 20 meV per atom above another structure of this formula, one from the Materials Project in space group Fm-3m.", "This is the lowest state found from ten collinear starts. The list's distances and energies, per Fe, are from rougher runs with fewer k-points, on the structure relaxed from parallel spins. With the two compared states relaxed and with the full k-points, the best other state of short period (spins opposed in none of the pairs at 2.99 Å and all at 5.96 Å) lies 16.8 meV per Fe higher. An order that turns over less often, as with two layers up and two down, or unevenly, as with one spin in four, lies closer to parallel spins, at +5.9 meV per Fe with the full k-points, but isn't counted as the best other state. The list leaves out further states, from +114 up."]}}